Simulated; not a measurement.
{"series": "Capture at the (0/-1) level of N_O in β-Ga₂O₃, alone and with a neighbouring defect", "what_changes": "the neighbour", "about": "These values are gathered from the members' own records, and the series may have further members that aren't given here. A pair of members is compared in the methods that have both. The methods disagree on it if two put it in opposite orders, each by more than any stated margin, and it's otherwise too close to tell if one is within that margin. Signs are counted likewise. A percentage is null where the mean size is within the margin. Agreement between methods doesn't show that they're right.", "quantities": [{"quantity": "the level above the valence band, in eV", "methods_and_checks": ["DFT, in supercells of 120 to 224 sites, with the screened hybrid HSE06, r²SCAN with 1/ε∞ of exact exchange (DD-r²SCAN), the middle-range hybrid HISS and plain r²SCAN. Each has its own band edges and its own curves, along the line between the two charges' minima. A small v is a vacancy. HSE06's levels passed their lab check, missing 55 measured ones, mostly in Si, Ge and GaN, by 0.13 eV on average (10% of the gap), while HISS's and r²SCAN's failed it. HSE06's differences within a host missed by 0.14 eV, nearly their own mean size, its only three in oxides were about 0.4 eV too shallow, and no gate oxide or silicon nitride was checked."], "members": [{"member": "N_O–v_Ga", "note": "It lies on site 1 of Ga's 2 kinds (4 O at a mean 1.84 Å in the crystal) and site 3 of O's 3 kinds (3 Ga at a mean 1.87 Å in the crystal). 0 is never the stable charge. -1 is never the stable charge.", "HSE06": 2.92, "DD-r²SCAN": 3.73, "HISS": 3.63, "r²SCAN": 2.02}, {"member": "Be_Ga–N_O", "note": "It lies on site 1 of Ga's 2 kinds (4 O at a mean 1.84 Å in the crystal) and site 3 of O's 3 kinds (3 Ga at a mean 1.87 Å in the crystal). 0 is never the stable charge if another defect of the same atoms counts at +1. Its own record has further notes.", "HSE06": 2.0, "DD-r²SCAN": 2.42, "HISS": 2.5, "r²SCAN": 0.96}, {"member": "C_O–N_O", "note": "It lies on site 3 of O's 3 kinds (3 Ga at a mean 1.87 Å in the crystal) and site 3 of O's 3 kinds (3 Ga at a mean 1.87 Å in the crystal). 0 is never the stable charge.", "HSE06": 2.54, "DD-r²SCAN": 3.33, "HISS": 3.16, "r²SCAN": 1.75}, {"member": "Mg_Ga–N_O", "note": "It lies on site 2 of Ga's 2 kinds (6 O at a mean 2.00 Å in the crystal) and site 3 of O's 3 kinds (3 Ga at a mean 1.87 Å in the crystal). Its own record has further notes.", "HSE06": 2.09, "DD-r²SCAN": 2.49, "HISS": 2.57, "r²SCAN": 1.04}, {"member": "Ca_Ga–N_O", "note": "It lies on site 2 of Ga's 2 kinds (6 O at a mean 2.00 Å in the crystal) and site 3 of O's 3 kinds (3 Ga at a mean 1.87 Å in the crystal). 0 is never the stable charge if another defect of the same atoms counts at +1. Its own record has further notes.", "HSE06": 2.19, "DD-r²SCAN": 2.57, "HISS": 2.66, "r²SCAN": 1.16}], "agreement": {"margin": 0.03, "all methods": {"on_each_member's_sign": {"agree": 5, "disagree": 0}, "on_each_pair's_order": {"agree": 10, "disagree": 0}}, "DD-r²SCAN against HSE06": {"on_each_member's_sign": {"agree": 5, "disagree": 0}, "on_each_pair's_order": {"agree": 10, "disagree": 0}, "mean_difference": 0.56, "mean_absolute_difference_as_percent_of_the_mean_size": 23.9, "mean_absolute_difference_in_changes_between_members_as_percent_of_their_mean_size": 54.6}, "HISS against HSE06": {"on_each_member's_sign": {"agree": 5, "disagree": 0}, "on_each_pair's_order": {"agree": 10, "disagree": 0}, "mean_difference": 0.556, "mean_absolute_difference_as_percent_of_the_mean_size": 23.7, "mean_absolute_difference_in_changes_between_members_as_percent_of_their_mean_size": 27.1}, "r²SCAN against HSE06": {"on_each_member's_sign": {"agree": 5, "disagree": 0}, "on_each_pair's_order": {"agree": 10, "disagree": 0}, "mean_difference": -0.962, "mean_absolute_difference_as_percent_of_the_mean_size": 41.0, "mean_absolute_difference_in_changes_between_members_as_percent_of_their_mean_size": 28.8}}}, {"quantity": "the mean of the two charges' relaxation energies, in eV", "methods_and_checks": ["DFT, in supercells of 120 to 224 sites, with the screened hybrid HSE06, r²SCAN with 1/ε∞ of exact exchange (DD-r²SCAN), the middle-range hybrid HISS and plain r²SCAN. Each has its own band edges and its own curves, along the line between the two charges' minima. A small v is a vacancy. These missed their lab check: 20 in HSE06, mostly in GaN, were too large by 0.17 eV on average (53% of their mean), as an offset and not a factor, though changes within a host were good to 28%."], "members": [{"member": "N_O–v_Ga", "note": "It lies on site 1 of Ga's 2 kinds (4 O at a mean 1.84 Å in the crystal) and site 3 of O's 3 kinds (3 Ga at a mean 1.87 Å in the crystal). 0 is never the stable charge. -1 is never the stable charge.", "HSE06": 1.6, "DD-r²SCAN": 1.73, "HISS": 1.79, "r²SCAN": 1.44}, {"member": "Be_Ga–N_O", "note": "It lies on site 1 of Ga's 2 kinds (4 O at a mean 1.84 Å in the crystal) and site 3 of O's 3 kinds (3 Ga at a mean 1.87 Å in the crystal). 0 is never the stable charge if another defect of the same atoms counts at +1. Its own record has further notes. HSE06's, DD-r²SCAN's, HISS's and r²SCAN's rest on an extended curve.", "HSE06": 2.98, "DD-r²SCAN": 3.25, "HISS": 3.54, "r²SCAN": 2.41}, {"member": "C_O–N_O", "note": "It lies on site 3 of O's 3 kinds (3 Ga at a mean 1.87 Å in the crystal) and site 3 of O's 3 kinds (3 Ga at a mean 1.87 Å in the crystal). 0 is never the stable charge.", "HSE06": 1.1, "DD-r²SCAN": 1.17, "HISS": 1.19, "r²SCAN": 1.02}, {"member": "Mg_Ga–N_O", "note": "It lies on site 2 of Ga's 2 kinds (6 O at a mean 2.00 Å in the crystal) and site 3 of O's 3 kinds (3 Ga at a mean 1.87 Å in the crystal). Its own record has further notes. HSE06's, DD-r²SCAN's, HISS's and r²SCAN's rest on an extended curve.", "HSE06": 3.03, "DD-r²SCAN": 3.3, "HISS": 3.58, "r²SCAN": 2.48}, {"member": "Ca_Ga–N_O", "note": "It lies on site 2 of Ga's 2 kinds (6 O at a mean 2.00 Å in the crystal) and site 3 of O's 3 kinds (3 Ga at a mean 1.87 Å in the crystal). 0 is never the stable charge if another defect of the same atoms counts at +1. Its own record has further notes. HSE06's, DD-r²SCAN's, HISS's and r²SCAN's rest on an extended curve.", "HSE06": 3.04, "DD-r²SCAN": 3.31, "HISS": 3.57, "r²SCAN": 2.48}], "agreement": {"margin": 0.03, "all methods": {"on_each_member's_sign": {"agree": 5, "disagree": 0}, "on_each_pair's_order": {"agree": 8, "disagree": 0, "too_close_to_tell": 2}}, "DD-r²SCAN against HSE06": {"on_each_member's_sign": {"agree": 5, "disagree": 0}, "on_each_pair's_order": {"agree": 9, "disagree": 0, "too_close_to_tell": 1}, "mean_difference": 0.202, "mean_absolute_difference_as_percent_of_the_mean_size": 8.6, "mean_absolute_difference_in_changes_between_members_as_percent_of_their_mean_size": 10.2}, "HISS against HSE06": {"on_each_member's_sign": {"agree": 5, "disagree": 0}, "on_each_pair's_order": {"agree": 8, "disagree": 0, "too_close_to_tell": 2}, "mean_difference": 0.384, "mean_absolute_difference_as_percent_of_the_mean_size": 16.3, "mean_absolute_difference_in_changes_between_members_as_percent_of_their_mean_size": 24.5}, "r²SCAN against HSE06": {"on_each_member's_sign": {"agree": 5, "disagree": 0}, "on_each_pair's_order": {"agree": 9, "disagree": 0, "too_close_to_tell": 1}, "mean_difference": -0.384, "mean_absolute_difference_as_percent_of_the_mean_size": 16.3, "mean_absolute_difference_in_changes_between_members_as_percent_of_their_mean_size": 26.0}}}, {"quantity": "the classical barrier to capturing an electron, in eV, where the level is in the gap and the curves give one under 2.5", "methods_and_checks": ["DFT, in supercells of 120 to 224 sites, with the screened hybrid HSE06, r²SCAN with 1/ε∞ of exact exchange (DD-r²SCAN), the middle-range hybrid HISS and plain r²SCAN. Each has its own band edges and its own curves, along the line between the two charges' minima. A small v is a vacancy. These missed their lab check: half of 16 in HSE06 were 0.12 to 2.3 eV where the measured activation energy is under 0.09, so a high one doesn't show that the real capture is slow."], "members": [{"member": "N_O–v_Ga", "note": "It lies on site 1 of Ga's 2 kinds (4 O at a mean 1.84 Å in the crystal) and site 3 of O's 3 kinds (3 Ga at a mean 1.87 Å in the crystal). 0 is never the stable charge. -1 is never the stable charge.", "HSE06": 0.02, "DD-r²SCAN": 0.0, "HISS": 0.0, "r²SCAN": 0.05}, {"member": "Be_Ga–N_O", "note": "It lies on site 1 of Ga's 2 kinds (4 O at a mean 1.84 Å in the crystal) and site 3 of O's 3 kinds (3 Ga at a mean 1.87 Å in the crystal). 0 is never the stable charge if another defect of the same atoms counts at +1. Its own record has further notes. DD-r²SCAN's rests on an extended curve."}, {"member": "C_O–N_O", "note": "It lies on site 3 of O's 3 kinds (3 Ga at a mean 1.87 Å in the crystal) and site 3 of O's 3 kinds (3 Ga at a mean 1.87 Å in the crystal). 0 is never the stable charge.", "HSE06": 0.07, "r²SCAN": 0.01}, {"member": "Mg_Ga–N_O", "note": "It lies on site 2 of Ga's 2 kinds (6 O at a mean 2.00 Å in the crystal) and site 3 of O's 3 kinds (3 Ga at a mean 1.87 Å in the crystal). Its own record has further notes. DD-r²SCAN's rests on an extended curve."}, {"member": "Ca_Ga–N_O", "note": "It lies on site 2 of Ga's 2 kinds (6 O at a mean 2.00 Å in the crystal) and site 3 of O's 3 kinds (3 Ga at a mean 1.87 Å in the crystal). 0 is never the stable charge if another defect of the same atoms counts at +1. Its own record has further notes. DD-r²SCAN's rests on an extended curve."}]}, {"quantity": "the classical barrier to capturing a hole, in eV, where the level is in the gap and the curves give one under 2.5", "methods_and_checks": ["DFT, in supercells of 120 to 224 sites, with the screened hybrid HSE06, r²SCAN with 1/ε∞ of exact exchange (DD-r²SCAN), the middle-range hybrid HISS and plain r²SCAN. Each has its own band edges and its own curves, along the line between the two charges' minima. A small v is a vacancy. These missed their lab check: half of 16 in HSE06 were 0.12 to 2.3 eV where the measured activation energy is under 0.09, so a high one doesn't show that the real capture is slow."], "members": [{"member": "N_O–v_Ga", "note": "It lies on site 1 of Ga's 2 kinds (4 O at a mean 1.84 Å in the crystal) and site 3 of O's 3 kinds (3 Ga at a mean 1.87 Å in the crystal). 0 is never the stable charge. -1 is never the stable charge. HSE06's, DD-r²SCAN's, HISS's and r²SCAN's rest on an extended curve."}, {"member": "Be_Ga–N_O", "note": "It lies on site 1 of Ga's 2 kinds (4 O at a mean 1.84 Å in the crystal) and site 3 of O's 3 kinds (3 Ga at a mean 1.87 Å in the crystal). 0 is never the stable charge if another defect of the same atoms counts at +1. Its own record has further notes.", "HSE06": 0.0, "DD-r²SCAN": 0.07, "HISS": 0.02, "r²SCAN": 0.08}, {"member": "C_O–N_O", "note": "It lies on site 3 of O's 3 kinds (3 Ga at a mean 1.87 Å in the crystal) and site 3 of O's 3 kinds (3 Ga at a mean 1.87 Å in the crystal). 0 is never the stable charge. HSE06's, DD-r²SCAN's, HISS's and r²SCAN's rest on an extended curve."}, {"member": "Mg_Ga–N_O", "note": "It lies on site 2 of Ga's 2 kinds (6 O at a mean 2.00 Å in the crystal) and site 3 of O's 3 kinds (3 Ga at a mean 1.87 Å in the crystal). Its own record has further notes.", "HSE06": 0.0, "DD-r²SCAN": 0.04, "HISS": 0.01, "r²SCAN": 0.09}, {"member": "Ca_Ga–N_O", "note": "It lies on site 2 of Ga's 2 kinds (6 O at a mean 2.00 Å in the crystal) and site 3 of O's 3 kinds (3 Ga at a mean 1.87 Å in the crystal). 0 is never the stable charge if another defect of the same atoms counts at +1. Its own record has further notes.", "HSE06": 0.0, "DD-r²SCAN": 0.04, "HISS": 0.01}]}]}